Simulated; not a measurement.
{"formula": "La10Al5Br4", "space_group": "I4/mcm", "property": "plasma frequency and Fermi velocity", "method": {"name": "r²SCAN+rVV10", "program": "The DFT code and BoltzTraP2 26.3.1", "known_error": "In our tests on 28 metals, its plasma frequencies missed the measured ones by 13% in the median and were mostly too high, most of all in the magnets Fe and FeSn, at 1.7 and 2.6 times the measured."}, "notes": ["BoltzTraP2 interpolated the bands from 918 irreducible k-points. The sums over the Fermi surface are at 300 K, without spin–orbit coupling. The plasma frequency is Drude's, unscreened. All electrons are taken to have one mean free path λ, which isn't calculated. Correlations that make electrons heavier are left out.", "These are the figures of the magnetic order that is given, and can change much with that order."], "caution": "The crystal's structure or ground state is in some doubt; see the notes after the results.", "values": {"plasma_frequency_eV": 1.32, "rms_fermi_velocity_1e5_m_per_s": 2.02, "resistivity_times_mean_free_path_1e-16_ohm_m2": 61.8, "lowest_plasma_frequency_eV": 0.95, "highest_plasma_frequency_eV": 1.48, "resistivity_times_mean_free_path_along_best_axis_1e-16_ohm_m2": 50.8, "resistivity_times_mean_free_path_along_worst_axis_1e-16_ohm_m2": 109, "spin_polarisation_of_current_percent": 5}, "structure": {"cell": {"a": 8.252, "c": 32.943}, "sites": [["La", "8f", 0, 0, 0.1531], ["La", "16l", 0.1695, 0.6695, 0.2029], ["La", "16l", 0.1713, 0.6713, 0.0714], ["Al", "4a", 0, 0, 0.25], ["Al", "16l", 0.1181, 0.6181, 0.3655], ["Br", "8f", 0, 0, 0.0558], ["Br", "8h", 0.3578, 0.8578, 0]], "relaxed_in": "r²SCAN+rVV10", "starting_structure": "a measured one from the Crystallography Open Database"}, "ground_state": {"method": "r²SCAN+rVV10", "program": "dft", "energy_above_hull_meV_per_atom": 0, "magnetic_order": "ferrimagnetic", "kind_of_order_is_decided_in_this_method": false}, "notes_on_the_results": {"notes": ["The plasma frequency is 1.48 eV in the ab plane and 0.95 along c, with a root mean square of 1.32.", "The resistivity times λ is 50.8 × 10⁻¹⁶ Ω m² in the ab plane and 109 along c, with a harmonic mean of 61.8.", "The mean plasma frequency is 0.96 eV for the majority spin and 0.91 eV for the minority spin, which add in squares. In these sums the two spins have 0.22 and 0.27 states per eV and atom, with root-mean-square velocities of 2.19 and 1.87 × 10⁵ m/s. With one relaxation time, the current's spin polarisation is 5%, in favour of the majority spin.", "The remaining notes are on the crystal's structure and ground state.", "DFT often gives a metal weak moments that the real one lacks, so this one's may not be real."]}, "run_times": {"this_property": ["r²SCAN+rVV10 single point with band energies, 13 runs (38 atoms, 72 k-points, spin-polarised): from 1.9 min (bands at 12 k-points) to 9.2 min (bands at 306 k-points) on 16 vCPUs (AMD EPYC), summing to 74 min.", "BoltzTraP2, band interpolation and Boltzmann transport, 6 runs (38 atoms): from 3 s (35 bands, 12 irreducible k-points) to 15 s (36 bands, 918 irreducible k-points) on 4 vCPUs (AMD EPYC), summing to 38 s.", "Together these used 20 vCPU-hours."]}}